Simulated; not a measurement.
{"formula": "RuTe2", "space_group": "Pnnm", "property": "self-trapping of a carrier as a small polaron", "of": {"carrier": "electron"}, "method": {"name": "r²SCAN supercell at one k-point, searched from several distortions in PBEsol, with the carrier's self-interaction avoided by taking its energy from an orbital of the distorted, neutral cell and its forces from a run with a twentieth of it", "program": "VASP 6.6.1, with our DFT code for the permittivities", "known_error": "In 34 cases in oxides and halides, of which only three were free holes, it agreed with measurement on whether a carrier traps itself."}, "notes": ["A starting distortion around a single atom was calculated for Ru, and for no other element.", "The values leave out spin–orbit coupling."], "caution": "The crystal's structure or ground state is in some doubt; see the notes after the results.", "structure": {"cell": {"a": 5.334, "b": 6.441, "c": 4.039}, "sites": [["Ru", "2a", 0, 0, 0], ["Te", "4g", 0.2196, 0.3671, 0]], "relaxed_in": "r²SCAN", "starting_structure": "a measured one from the Crystallography Open Database"}, "values": {"trapping_energy_eV": 0.0}, "ground_state": {"method": "r²SCAN", "program": "our DFT code", "energy_above_hull_meV_per_atom": 0, "magnetic_order": "none"}, "notes_on_the_results": {"notes": ["The supercell has 48 atoms, and its images lie 10.7 Å apart. In that cell, at one mean-value k-point, away from Γ, VASP relaxed two starting distortions with PBEsol, in which none bound the electron, and then the likeliest of them with r²SCAN. In r²SCAN, at that k-point, the undistorted cell's lowest empty orbital is 78% on Ru and 22% on Te, counting only what lies within spheres about the atoms, which would miss much of it if it is s-like.", "No self-trapped electron was found. From the likeliest starting structure it spread too far to count as localised in both functionals, even when the forces that it exerts on the atoms were artificially increased. So the trapping energy is given as 0. A large polaron, wider than the cell, isn't ruled out.", "The remaining notes are on the crystal's structure and ground state.", "Without spin–orbit coupling, a narrow gap in r²SCAN of a compound of Sb, Te, Hg or Tl can be too wide as well as too narrow."]}, "run_times": {"this_property": ["Our DFT code, r²SCAN single point (6 atoms, 72 k-points): 5 s on 4 vCPUs (Intel Xeon 6975P-C).", "Our DFT code, r²SCAN DFPT Γ-point phonons, permittivity and Born charges with their ground state (6 atoms, 160 k-points, further k-points of its own for the field's response): 82 s on 4 vCPUs (AMD EPYC 9R45)."]}}